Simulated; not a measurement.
{"film": "amorphous Ta₃N₅", "guest": "Ir", "charge": "+1", "method": "Plane-wave PAW DFT in our DFT code, at Γ, in fixed periodic cells with one added atom of the guest. Many starts were proposed by a learned potential, and r²SCAN found every structure here, with a cutoff of 330 eV, coarse grids and a held total spin. Energies are single points at those structures, with a free spin and the program's search for lower electronic states, in r²SCAN, r²SCAN+rVV10 and PBEsol at 570 eV, and in HSE06 and DD-PBE0 at 510 eV. (The cutoffs are smooth, and the program's warnings quote their upper ends, 10% higher.) Another method may prefer another site, spin or path than r²SCAN's. DD-PBE0 is PBE0 with 1/ε∞ of exact exchange, here 0.11. A full shell with a wide gap was tested for a magnetic state only in r²SCAN. There is no spin–orbit coupling, and no thermal or zero-point term. A cell's highest filled and lowest empty Kohn–Sham levels are given where they lie at the guest, shifted for its images, which can put them outside the gap.", "cells": "The film is modelled by 5 periodic cells, with no surface, which were chosen from 8 for a low energy and a wide gap. They were quenched from the melt, with springs to keep hot anions from pairing: 3 by the learned potential NEP89, under 1 GPa, at a median of about 40 K/ps and 2 by the learned potential PET-MAD-S 1.6 at a median of about 300 K/ps. The learned potential PET-MAD-S 1.6 then annealed each briefly and kept whichever of 230 or more local disturbances lowered it, and r²SCAN+rVV10 relaxed it to zero stress. This record uses 2 of them.", "check_against_measurements": "This film and charge haven't been checked. In the method's main check, which it missed, singly charged ions' barriers in SiO₂ and As₂Se₃ were about a quarter too low. Six looser comparisons were from 56% too low to 31% too high, and four disputed or doubtful measurements were missed by factors of 2 to 9.", "known_errors": "Cells' barriers scatter by a median 21% of their mean. A missed chain leaves a barrier too high, and a missed site too low. Searched twice as hard from another seed, 11 barriers under 2.8 eV moved by a mean of 7% (37% at worst). Higher ones are usually too high: 11 moved by a mean of 12% (39% at worst), mostly downwards. The RPA, at r²SCAN's structures, differed from 113 full shells' barriers by a mean of 4%, and VASP's r²SCAN from 14 barriers by 1%. In cells four times as large, 9 barriers at charge +1 moved by a mean of 1.4%, and 3 other saddles weren't found again. Real films have rarer and deeper traps, and other defects, than a few small cells do.", "film_alone": {"atoms_in_a_cell": {"N": 70, "Ta": 42}, "density_g_per_cm3": 10.28, "r²SCAN_permittivity_at_Γ_as_a_median_of_three_cells": {"static": 42.15, "optical": 8.98}, "gap_at_Γ_eV": {"r²SCAN": 1.71, "r²SCAN+rVV10": 1.7, "PBEsol": 1.41, "HSE06": 2.33, "DD-PBE0": 2.14}}, "definitions": "A cell's barrier is the highest top on the lowest chain of hops found that takes the guest from its lowest site to a site at least 10 Å away, and counts from the lowest site. The search, in r²SCAN, pulled the guest from the low sites in many directions, ran elastic bands between some of them, converged the saddles that mattered, and relaxed to both sides of each. The other methods were run only at the first site and r²SCAN's one or two highest tops, so they can miss their own highest. It's that atom's own barrier, with no field and no other defect. The charge is the whole cell's, and the barrier has no correction for its images. The film's strain energy is that of its atoms as they stand, with the guest taken away, over the untouched film. Its lasting change compares the last site with the first, each emptied and relaxed. Two of the film's atoms count as bonded up to 0.33 Å over their covalent radii's sum, unless both are Si, Ge, B or P and they share two or more N, O or C neighbours. A bond is listed as broken or made only if their distance also changes by over 0.5 Å, and a metal's contacts with metals, Si or Ge aren't listed.", "this_charge's_mean_energy_over_the_stablest_at_mid-gap_eV": {"r²SCAN": 0.29, "HSE06": 0.66}, "mean_barrier_eV": {"r²SCAN": 2.57, "r²SCAN+rVV10": 2.57, "PBEsol": 2.49, "HSE06": 2.59, "DD-PBE0": 2.48}, "methods_spread_percent_of_r²SCAN's": 4, "methods_agree_on_the_cells'_order": false, "rates": {"about": "log₁₀ of the rate a second of such a move, from each method's mean barrier, with an assumed prefactor of 10¹³ a second, no field, and the film and the charge unchanged. An error of 0.2 eV is 1.5 powers of ten at 400 °C.", "100 °C": {"r²SCAN": -21.7, "r²SCAN+rVV10": -21.7, "PBEsol": -20.6, "HSE06": -22.0, "DD-PBE0": -20.5, "r²SCAN's_slowest_and_fastest_cells": [-22.4, -21.0]}, "400 °C": {"r²SCAN": -6.2, "r²SCAN+rVV10": -6.2, "PBEsol": -5.6, "HSE06": -6.4, "DD-PBE0": -5.6, "r²SCAN's_slowest_and_fastest_cells": [-6.6, -5.8]}}, "by_cell": {"cell 1": {"search": "186 pulls and 20 bands met 83 sites and 14 converged saddles, in 7,582 force calls, of which the last 4,212 gained little or nothing.", "barrier_eV": {"r²SCAN": 2.52, "r²SCAN+rVV10": 2.55, "PBEsol": 2.56, "HSE06": 2.48, "DD-PBE0": 2.53, "r²SCAN in VASP 6.6.1": 2.54}, "r²SCAN": {"lowest_site": {"film's_bonds_changed": {"made": {"Ta–N": 1}}, "neighbours_Å": "N 2.04, N 2.04, N 2.08, N 2.17, N 2.30, Ta 2.61", "guest's_Bader_charge_e": 0.55, "cell's_moment_μB": 0, "highest_filled_level": {"over_the_film's_valence_edge_eV": 0.61, "share_on_the_guest": 0.34}, "film's_strain_energy_eV": 2.26, "atoms_within_3.6_Å_of_the_guest_xyz": "N 0.42 1.85 0.76; N 1.92 0.42 -0.57; N -1.78 -0.20 1.06; N -0.69 -1.33 -1.56; N -1.28 1.55 -1.12; Ta 0.60 2.14 -1.38; Ta 1.90 0.93 1.83; Ta -2.49 1.62 0.46; Ta 0.38 -2.99 -1.08; N 0.89 0.95 -3.04; Ta -1.27 -0.32 3.04; N 2.68 -1.09 1.73; N -0.02 1.25 3.18; N 0.37 -3.44 0.78"}, "highest_top": {"distance_from_the_lowest_site_Å": 5.3, "film's_bonds_changed_since_then": {"broken": {"Ta–N": 1}}, "neighbours_Å": "N 2.07, N 2.14, N 2.16, N 2.27, N 2.44, Ta 2.51, Ta 2.66", "guest's_Bader_charge_e": 0.32, "cell's_moment_μB": 0, "highest_filled_level": {"over_the_film's_valence_edge_eV": 0.64, "share_on_the_guest": 0.47}, "film's_strain_energy_eV": 2.29, "atoms_within_3.6_Å_of_the_guest_xyz": "N -1.32 1.23 -1.02; N -0.82 -0.23 1.96; N 1.89 -0.41 0.95; N 1.07 1.97 -0.37; N -0.14 -0.63 -2.35; Ta -2.14 0.93 0.93; Ta 0.61 1.26 -2.26; Ta 0.91 -1.43 2.35; Ta -2.29 -0.57 -1.72; Ta 2.87 0.88 0.00; N 2.48 0.70 -2.02; Ta -0.24 3.36 0.20; N 2.11 -2.34 -1.51; N -1.69 2.76 1.39; N -3.59 -0.12 -0.21"}, "hops": [{"top_eV": 2.52, "neighbours_at_the_top_Å": "N 2.07, N 2.14, N 2.16, N 2.27, N 2.44, Ta 2.51, Ta 2.66", "next_site_eV": 0.0, "neighbours_there_Å": "N 2.03, N 2.10, N 2.15, N 2.37, N 2.60, Ta 2.72", "guest_moves_Å": 8.3, "film's_largest_move_Å": 0.7, "lesser_sites_passed": 9}, {"top_eV": 1.77, "neighbours_at_the_top_Å": "N 2.06, N 2.14, N 2.41, N 2.50", "next_site_eV": 0.78, "neighbours_there_Å": "N 1.95, N 2.04, N 2.08", "guest_moves_Å": 2.4, "film's_largest_move_Å": 0.4, "lesser_sites_passed": 1}, {"top_eV": 2.09, "top_is": "the highest point of a pull or a band, as no saddle converged", "neighbours_at_the_top_Å": "N 1.99, N 2.08, N 2.11, N 2.54, Ta 2.60, N 2.62", "next_site_eV": 0.86, "neighbours_there_Å": "N 2.01, N 2.07, N 2.10, N 2.20", "guest_moves_Å": 2.3, "film's_largest_move_Å": 0.5}, {"top_eV": 2.13, "neighbours_at_the_top_Å": "N 2.00, N 2.08, N 2.09, N 2.45, Ta 2.61", "next_site_eV": 0.88, "neighbours_there_Å": "N 2.01, N 2.19, N 2.20, N 2.23, Ta 2.75", "guest_moves_Å": 3.1, "film's_largest_move_Å": 0.5, "lesser_sites_passed": 1}, {"top_eV": 2.23, "top_is": "the highest point of a pull or a band, as no saddle converged", "neighbours_at_the_top_Å": "N 1.96, N 2.01, N 2.17, Ta 2.49", "next_site_eV": 0.46, "neighbours_there_Å": "N 2.04, N 2.08, N 2.18, N 2.21", "guest_moves_Å": 2.2, "film's_largest_move_Å": 0.6}, {"top_eV": 2.19, "neighbours_at_the_top_Å": "N 1.99, N 2.05, N 2.11, Ta 2.50, N 2.69", "next_site_eV": 0.86, "neighbours_there_Å": "N 2.05, N 2.05, N 2.05, N 2.14, Ta 2.60", "guest_moves_Å": 2.7, "film's_largest_move_Å": 1.3, "lesser_sites_passed": 1}], "film's_bonds_changed_at_the_end": {"broken": {"Ta–N": 5}, "made": {"Ta–N": 2}}, "lasting_change_in_the_film_eV": 0.85}}, "cell 2": {"search": "7 paths that a learned potential proposed, 594 pulls and 23 bands met 217 sites and 70 converged saddles, in 23,196 force calls, of which the last 4,974 gained little or nothing.", "barrier_eV": {"r²SCAN": 2.62, "r²SCAN+rVV10": 2.58, "PBEsol": 2.43, "HSE06": 2.7, "DD-PBE0": 2.42}, "r²SCAN": {"lowest_site": {"film's_bonds_changed": {"broken": {"Ta–N": 6}, "made": {"Ta–N": 5}}, "neighbours_Å": "N 1.97, N 2.02, N 2.02, N 2.05, Ta 2.80", "guest's_Bader_charge_e": 0.53, "cell's_moment_μB": 0, "highest_filled_level": {"over_the_film's_valence_edge_eV": 0.58, "share_on_the_guest": 0.42}, "film's_strain_energy_eV": 2.4, "atoms_within_3.6_Å_of_the_guest_xyz": "N -1.58 0.87 0.79; N -0.65 -1.79 0.66; N 1.94 -0.57 -0.13; N 0.91 1.83 -0.18; Ta -1.28 2.27 -0.76; Ta -1.29 -0.60 -2.41; Ta 1.62 -2.08 1.10; Ta -2.83 -1.08 0.48; N 0.33 0.45 -3.02; Ta 2.92 1.16 -0.67; N 0.69 -1.40 2.92; N -2.28 1.28 -2.13; N 0.29 1.80 3.00; N -2.77 -1.79 -1.41"}, "highest_top": {"distance_from_the_lowest_site_Å": 5.2, "film's_bonds_changed_since_then": {"broken": {"Ta–N": 8}, "made": {"Ta–N": 12}}, "neighbours_Å": "N 2.08, N 2.10, N 2.13, N 2.18, N 2.38", "guest's_Bader_charge_e": 0.54, "cell's_moment_μB": 0.0, "guest's_Hirshfeld_moment_μB": 0.25, "film's_strain_energy_eV": 2.12, "atoms_within_3.6_Å_of_the_guest_xyz": "N -1.36 1.35 0.80; N -0.95 -0.14 -1.87; N 1.55 -1.46 -0.13; N -1.29 -1.33 1.14; N 1.06 0.90 1.93; Ta -0.95 0.34 2.45; Ta -2.38 0.91 -0.80; Ta 1.37 -0.98 -2.10; N 2.53 0.94 -0.51; Ta 0.21 -2.60 0.91; Ta 2.46 -0.30 1.39; N 1.18 -1.80 2.44; N 1.36 3.18 0.83; N -0.54 -3.42 -0.88"}, "hops": [{"top_eV": 1.32, "neighbours_at_the_top_Å": "N 2.03, N 2.04, N 2.10, N 2.65, Ta 3.68", "next_site_eV": 0.65, "neighbours_there_Å": "N 2.02, N 2.03, N 2.11, N 2.58", "guest_moves_Å": 1.8, "film's_largest_move_Å": 1.6, "lesser_sites_passed": 2}, {"top_eV": 2.48, "neighbours_at_the_top_Å": "N 2.02, N 2.08, N 2.12, N 2.22, Ta 2.63", "next_site_eV": 0.6, "neighbours_there_Å": "N 2.04, N 2.05, N 2.06, N 2.16, Ta 2.65, N 2.65", "guest_moves_Å": 2.4, "film's_largest_move_Å": 1.0, "lesser_sites_passed": 2}, {"top_eV": 2.28, "neighbours_at_the_top_Å": "N 1.96, N 1.99, N 2.06, N 2.72, Ta 2.84", "next_site_eV": 1.64, "neighbours_there_Å": "N 1.99, N 2.05, N 2.10, N 2.17, N 2.54", "guest_moves_Å": 1.0, "film's_largest_move_Å": 1.1, "lesser_sites_passed": 1}, {"top_eV": 2.62, "neighbours_at_the_top_Å": "N 2.08, N 2.10, N 2.13, N 2.18, N 2.38", "next_site_eV": 0.78, "neighbours_there_Å": "N 2.00, N 2.02, N 2.11, N 2.15, Ta 2.50", "guest_moves_Å": 4.0, "film's_largest_move_Å": 0.9, "lesser_sites_passed": 6}, {"top_eV": 2.57, "top_is": "the highest point of a pull or a band, as no saddle converged", "neighbours_at_the_top_Å": "N 2.00, N 2.09, N 2.24, N 2.62, N 2.65", "next_site_eV": 0.9, "neighbours_there_Å": "N 1.97, N 2.07, N 2.09, N 2.20, Ta 2.60", "guest_moves_Å": 3.5, "film's_largest_move_Å": 0.7, "lesser_sites_passed": 2}, {"top_eV": 2.27, "top_is": "a site with next to no barrier beside it", "neighbours_at_the_top_Å": "N 1.91, N 1.96, N 2.00, Ta 2.53", "next_site_eV": 2.27, "neighbours_there_Å": "N 1.91, N 1.96, N 2.00, Ta 2.53", "guest_moves_Å": 1.8, "film's_largest_move_Å": 0.4, "lesser_sites_passed": 2}], "film's_bonds_changed_at_the_end": {"broken": {"Ta–N": 7}, "made": {"Ta–N": 12}}, "lasting_change_in_the_film_eV": -0.48}}}, "doubts": ["Some of these results are doubtful; see the notes after them."], "notes_on_the_results": {"doubts": ["In cell 1 the guest leaves the film damaged, so a lower way probably exists, which may be a collective one.", "At the highest top in cell 2, the state in r²SCAN, r²SCAN+rVV10 and HSE06 has opposite spins on different atoms, but the structure was found without spin."]}, "run_times": ["further relaxations at one charge, in r²SCAN at the searches' cutoff, in our DFT code, 2 runs (113 atoms): 93 to 107 s each on one H100.", "a stretch of the search for hops, in r²SCAN at the searches' cutoff, in our DFT code, 4 runs (113 atoms): 428 to 1,476 s each on one H100.", "bands that could complete a lower chain, in r²SCAN at the searches' cutoff, in our DFT code, 2 runs (113 atoms): 54 to 85 s each on one H100.", "single points in r²SCAN, with the search for lower states, in our DFT code, 8 runs (112 to 113 atoms): 193 to 3,352 s each on 8 vCPUs (AMD EPYC 9755, Intel Xeon 6975P-C, Intel Xeon Platinum 8259CL).", "single points in r²SCAN, then r²SCAN+rVV10, then PBEsol, with the search for lower states, in our DFT code, 5 runs (113 atoms): 370 to 876 s each on 8 vCPUs (AMD EPYC 9755).", "single points in HSE06, then DD-PBE0, with the search for lower states, in our DFT code, 5 runs (113 atoms): 47 to 58 s each on one H100.", "relaxations of the film with the guest taken out, in r²SCAN at the searches' cutoff, in our DFT code, 2 runs (112 atoms): 308 to 321 s each on 4 vCPUs (AMD EPYC 9755).", "searches for saddles and their ends with a learned potential, and not DFT, 2 runs (113 atoms): 322 to 598 s each on one shared H100.", "saddles from proposed paths, in r²SCAN at the searches' cutoff, in our DFT code (113 atoms): 216 s on one H100."]}